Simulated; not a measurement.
{"formula": "La2NiCu", "space_group": "Amm2", "property": "relaxed structure and formation energy", "method": {"name": "r²SCAN", "program": "dft", "known_error": "On alloys and other crystals with few anions or none in our tests, it missed measured formation enthalpies by 0.05 eV per atom and volumes by 1.5% on average. Its competing phases and elements may have used any of our builds. Put on one zero, their energies agreed within 0.13 meV per atom in nine of ten, but about one magnetic run in fifty ended in another state."}, "notes": ["A learned potential took the relaxation's first steps, and DFT finished it. No distortion of lower symmetry was looked for, except any that an order of spins or orbitals brings, so the crystal may be unstable against one.", "The hull is built from a list of measured and predicted phases of these elements, in the same method. Most of those were relaxed by a learned potential and then loosely by DFT, which in a few left the potential's cell as it was.", "In our tests the cohesive energies of 22 transition metals missed by 0.4 eV per atom on average, and a compound carries its elements' errors in proportion.", "The states at the Fermi level are averaged over about 0.1 eV.", "A label such as La1 counts that element's sites, in the structure's order.", "The formation energy is relative to double hcp La, ferromagnetic fcc Ni and fcc Cu."], "caution": "Some of these results are doubtful; see the notes after them.", "structure": {"cell": {"a": 4.493, "b": 3.868, "c": 11.086}, "sites": [["La", "2a", 0, 0, 0], ["La", "2b", 0.5, 0, 0.2678], ["Ni", "2a", 0, 0, 0.6926], ["Cu", "2b", 0.5, 0, 0.5656]], "relaxed_in": "r²SCAN", "before_relaxation": {"source": "a calculated one from the Alexandria database", "space_group": "Amm2", "cell": {"a": 4.529, "b": 3.896, "c": 10.972}, "sites": [["La", "2a", 0, 0, 0], ["La", "2b", 0.5, 0, 0.2728], ["Ni", "2a", 0, 0, 0.6983], ["Cu", "2b", 0.5, 0, 0.5677]]}}, "values": {"formation_energy_eV_per_atom": -0.2, "energy_above_hull_meV_per_atom": 18, "cohesive_energy_eV_per_atom": 4.3, "band_gap_eV": 0.0, "states_at_fermi_level_per_eV_per_atom": 0.99, "unenhanced_sommerfeld_coefficient_mJ_per_K2_per_mol_of_atoms": 2.33, "density_g_per_cm3": 6.9, "volume_Å3_per_atom": 24.08, "magnetic_order": "none", "dimensions_of_bonding": 3, "is_polar": true, "nearest_neighbours_Å": {"Ni–Cu": 2.65, "La–Ni": 2.88, "La–Cu": 2.96}, "neighbours": {"La1": "3 Ni (2 at 2.88 and 1 at 3.41 Å), 4 Cu at 3.05 Å and 8 La (2 at 3.72, 2 at 3.87 and 4 at 3.93 Å)", "La2": "3 Cu (2 at 2.96 and 1 at 3.30 Å), 4 Ni at 3.08 Å and 8 La (2 at 3.72, 2 at 3.87 and 4 at 3.93 Å)", "Ni": "2 Cu at 2.65 Å and 7 La (2 at 2.88, 4 at 3.08 and 1 at 3.41 Å)", "Cu": "2 Ni at 2.65 Å (116° apart) and 7 La (2 at 2.96, 4 at 3.05 and 1 at 3.30 Å)"}, "shortest_distances_of_other_pairs_Å": {"Ni–Ni": 3.87, "Cu–Cu": 3.87}, "lowest_mixture_of_other_formulas": [{"formula": "LaCu2", "space_group": "P6/mmm", "share_of_atoms": 0.375, "formation_energy_eV_per_atom": -0.195, "structure_is_from": "the Materials Project"}, {"formula": "LaNi", "space_group": "Cmcm", "share_of_atoms": 0.312, "formation_energy_eV_per_atom": -0.264, "structure_is_from": "the Materials Project"}, {"formula": "La7Ni3", "space_group": "P6_3mc", "share_of_atoms": 0.312, "formation_energy_eV_per_atom": -0.2, "structure_is_from": "the Materials Project"}], "energy_above_that_mixture_meV_per_atom": 18}, "notes_on_the_results": {"notes": ["Another structure of this formula, one from Alexandria in space group P2_1/m, lies 6 meV per atom below the crystal. That structure has a formation energy of −0.207 eV per atom and 24.1 Å³ per atom, and is listed with 8 atoms in its primitive cell. On its own mesh of k-points, that structure's gap is zero in r²SCAN.", "The relaxed crystal is itself among the listed phases, one built by analogy with a form of Er₂NiCu.", "No lower state came from starting with parallel or opposed spins."]}, "run_times": {"relaxation_and_ground_state": ["The learned potential PET-OMat, first guess at the structure, which DFT may not use (4 atoms): 9 s on 4 vCPUs (AMD EPYC).", "r²SCAN single point, 14 runs: from 10 s (4 atoms, 320 k-points, light settings) to 60 s (8 atoms, 160 k-points, spin-polarised, light settings) on 4 vCPUs (AMD EPYC), summing to 6.5 min.", "r²SCAN single point, 2 runs (8 atoms, 192 k-points, spin-polarised, light settings): 14 to 36 s each on 16 vCPUs (AMD EPYC).", "r²SCAN relaxation (4 atoms, 420 k-points, 6 steps): 30 s on 4 vCPUs (AMD EPYC).", "r²SCAN relaxation (4 atoms, 2,160 k-points, 6 steps): 26 s on 16 vCPUs (AMD EPYC).", "r²SCAN single point with band energies (4 atoms, 480 k-points, bands at 358 k-points): 32 s on 4 vCPUs (AMD EPYC).", "Together these used 51 vCPU-minutes."]}}